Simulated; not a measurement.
{"formula": "La6Sb5As", "space_group": "C2/m", "property": "orbital make-up of the electronic states", "method": {"name": "r²SCAN+rVV10, with Löwdin's projections of the states", "program": "our DFT code", "known_error": "In our tests on 61 crystals, our DFT code and VASP agreed within 0.05 eV on a centre and 1 point on a share nine times in ten, but another choice of orbitals often changes a share by 10 to 60% of itself, and typically moves a centre by 0.1 eV, or by 0.3 for an early metal's d and 0.7 for a metal's p."}, "notes": ["Our DFT code projects the states on free atoms' orbitals, made orthogonal by Löwdin's method, and our own script averages over energy, so counts and shares are approximate.", "A shell's centre is the mean energy of the middle 80% of its filled states, over all its element's atoms, and its marks are the means around their 10% and 90% points. Its count includes its share of the bonds, so a formally empty shell has one too.", "Energies are from the Fermi level, and states are counted down to −12 eV, or −17 for La 5d, Sb 5s, Sb 5p, As 4s and As 4p. A shell may have gaps between its marks, so its centre is a mean and needn't be a level. Weight in a distant band can pull a mark far out, and the centre too.", "Densities of states are of both spins, and are converged to about 5%, except beside narrow peaks and in dips. Those at the Fermi level are averaged over about 0.1 eV, so beside a steep edge they take in its tail.", "The rest of the states lies in shells that aren't named, such as most elements' outer s, or in no orbital, as between the atoms. Most metals' empty p shells aren't projected on, so their neighbours' counts and shares take in part of that weight.", "The d shell of La is wide enough to take in part of the neighbours' states, so its weight in the filled states and at the Fermi level can be too high.", "The f shell of La is empty in the free atom, so its count is mixed in from other states, and its weight in the filled states and at the Fermi level depends much on the projection.", "These states are calculated without spin–orbit coupling, which would split Sb 5p."], "caution": "The crystal's structure or ground state is in some doubt; see the notes after the results.", "values": {"filled_shells": {"La 5d": {"electrons_per_atom": 1.9, "centre_eV": null, "lower_mark_eV": null, "upper_mark_eV": -0.9}, "La 4f": {"electrons_per_atom": 0.2, "centre_eV": -1.16, "lower_mark_eV": -3.7, "upper_mark_eV": -0.4}, "Sb 5s": {"electrons_per_atom": 1.5, "centre_eV": -8.42, "lower_mark_eV": -8.7, "upper_mark_eV": -8.1}, "Sb 5p": {"electrons_per_atom": 3.8, "centre_eV": -1.61, "lower_mark_eV": -2.7, "upper_mark_eV": -0.8}, "As 4s": {"electrons_per_atom": 1.5, "centre_eV": -9.81, "lower_mark_eV": -9.9, "upper_mark_eV": -9.5}, "As 4p": {"electrons_per_atom": 3.9, "centre_eV": -1.8, "lower_mark_eV": -2.7, "upper_mark_eV": -1.1}}, "states_at_the_fermi_level_per_eV_per_atom": 0.067, "mean_states_per_eV_per_atom_in_ranges_from_the_fermi_level": {"−1.5 to 0 eV": 0.81, "−0.3 to 0 eV": 0.085, "0 to 0.3 eV": 0.073, "0 to 1.5 eV": 0.31}, "shares_at_the_fermi_level_percent": {"La 5d": 43, "Sb 5p": 38, "La 4f": 12, "As 4p": 4, "the rest": 2}, "states_at_the_fermi_level_per_eV_per_atom_of_its_element": {"La 5d": 0.058, "La 4f": 0.016, "Sb 5s": 0.0, "Sb 5p": 0.062, "As 4s": 0.0, "As 4p": 0.036}}, "structure": {"cell": {"a": 7.931, "b": 13.729, "c": 7.927, "beta": 109.47}, "sites": [["La", "4i", 0.258, 0, 0.7458], ["La", "8j", 0.2435, 0.3379, 0.7444], ["Sb", "2a", 0, 0, 0], ["Sb", "4g", 0, 0.3304, 0], ["Sb", "4h", 0, 0.1662, 0.5], ["As", "2d", 0, 0.5, 0.5]], "relaxed_in": "r²SCAN+rVV10", "starting_structure": "a calculated one from the Alexandria database"}, "ground_state": {"method": "r²SCAN+rVV10", "program": "our DFT code", "energy_above_hull_meV_per_atom": 13, "magnetic_order": "none"}, "notes_on_the_results": {"notes": ["Part of La 5d lies far down, among the s bands, which pull its lower mark down to −7.1 eV, and can pull its centre too, which comes out at −2.07 eV, so neither is given as a value.", "Within 1.5 eV of the Fermi level the density of states, per eV and atom and averaged over about 0.1 eV, is highest (2.39) at the lower end of that range. Within 1.5 eV of the Fermi level it is lowest (0.053) at +0.05 eV.", "The remaining notes are on the crystal's structure and ground state.", "The ground state's bands, in r²SCAN+rVV10, touch or overlap only slightly, and that functional can close a real gap.", "Spin–orbit coupling takes the ground state's density of states at the Fermi level from 0.07 to 0.09 per eV per atom."]}, "run_times": {"this_property": ["Our DFT code, r²SCAN+rVV10 single point with density of states (12 atoms, 180 k-points, 900-point k-mesh for the density of states): 98 s on 16 vCPUs (AMD EPYC)."]}}